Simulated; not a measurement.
{"formula": "NbC", "space_group": "Fm-3m", "property": "the optical frequencies, with the atoms that move in each", "method": {"name": "lattice dynamics at Γ, starting from the crystal as relaxed in r²SCAN+rVV10", "program": "our DFT code", "run_in": "r²SCAN+rVV10", "as_run": ["Our DFT code calculated the vibrations at Γ from displacements in r²SCAN+rVV10, for the relaxed crystal."], "in_general": "The harmonic frequencies at the zone centre of the primitive cell are calculated in the ground state's own method and magnetic order, for a metal or an insulator. They leave out the longitudinal shift, anharmonicity and the rest of the zone, so they can't show that a crystal is stable. Against 15 or more crystals' measurements, r²SCAN's and HSE06's highest frequency was typically 2 or 3% off, more if soft. Our DFT code gives the force constants, or VASP the forces on displaced atoms, from which our own scripts take them. The scripts impose the crystal's symmetry and the acoustic sum rule, and find the modes."}, "notes": ["Our DFT code calculated the vibrations at Γ from displacements in r²SCAN+rVV10, for the relaxed crystal."], "structure": {"cell": {"a": 4.475}, "sites": [["Nb", "4a", 0, 0, 0], ["C", "4b", 0.5, 0.5, 0.5]], "relaxed_in": "r²SCAN+rVV10", "starting_structure": "a measured one from the Crystallography Open Database"}, "values": {"lowest_optical_vibration_at_Γ_in_cm⁻¹": 519, "highest_vibration_at_Γ_without_the_longitudinal_shift_in_cm⁻¹": 519}, "notes_on_the_results": {"notes": ["Optical vibrations at Γ in cm⁻¹: 519 (×3). Its kinetic energy is 89% C and 11% Nb.", "Each element's frequency in cm⁻¹, if one of its atoms moved in every primitive cell, all in step, with the other atoms held, as a root mean square over sites and directions: Nb 175 and C 488. That leaves out the forces between an atom and its own copies, the nearest 3.2 Å away, so an atom that moved alone could be far faster. The root mean square of all the frequencies at Γ, with the three acoustic ones as zero, is 367 cm⁻¹."]}, "run_times": {"this_calculation": ["Our DFT code, r²SCAN+rVV10 finite-difference Γ-point phonons with their ground state (2 atoms, 21×21×21 k-mesh): 16 s on 16 vCPUs (Intel Xeon)."]}}